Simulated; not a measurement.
{"formula": "BaLa2ZnS5", "space_group": "I4/mcm", "property": "Bader charges", "method": {"name": "r²SCAN, with Bader's analysis of the density", "program": "our DFT code", "known_error": "In our tests on over 100 crystals, our DFT code's and VASP's mean charges of an element differed by 0.01 e in the median, and by about 0.3 e at most, in perchlorates, where our DFT code's match a calculation with all the electrons."}, "notes": ["Sites are numbered by element in the order of the structure's list, and are given only where an element's atoms differ by 0.05 e or more.", "A Bader charge is not an oxidation state: in a salt it's usually smaller, and in an alloy it also counts how the atoms share the space.", "Our own script averages the atoms' charges, and gives any maximum of the density on a bond between two like atoms of a non-metal or metalloid to those atoms.", "The remaining notes are on the crystal's structure and ground state.", "The gap in r²SCAN is typically 20 to 30% too narrow, by our tests."], "values": {"mean_charges_e": {"Ba": 1.54, "La": 1.91, "Zn": 0.94, "S": -1.26}, "charges_of_unlike_sites_e": {"S1": -1.3, "S2": -1.25}, "mean_basin_volumes_Å3": {"Ba": 26.7, "La": 20.4, "Zn": 12.4, "S": 27.9}}, "structure": {"cell": {"a": 8.008, "c": 13.677}, "sites": [["Ba", "4a", 0, 0, 0.25], ["La", "8h", 0.1633, 0.6633, 0], ["Zn", "4b", 0, 0.5, 0.25], ["S", "4c", 0, 0, 0], ["S", "16l", 0.1495, 0.6495, 0.3633]], "relaxed_in": "r²SCAN", "starting_structure": "a measured one from the Crystallography Open Database"}, "ground_state": {"method": "r²SCAN", "program": "our DFT code", "energy_above_hull_meV_per_atom": 0, "magnetic_order": "none"}, "run_times": {"this_property": ["Our DFT code, r²SCAN single point with Bader charges (18 atoms, 5×5×5 k-mesh): 36 s on 4 vCPUs (AMD EPYC)."]}}